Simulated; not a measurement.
{"reaction": "TiCl3(dmae) → TiCl3 + dmae", "what": "Loss of dmae from trichloro(2-dimethylaminoethoxo)titanium as a radical, in the gas", "ligands": {"dmae": "2-dimethylaminoethoxo"}, "about": "Each species is calculated as one uncharged molecule in vacuum, in its lowest form found, whatever its form in a real solid, liquid or vapour. Molecules are chosen to fill series, and some have never been made.", "series": ["Loss of dmae from MCl3(dmae) as a radical, in the gas", "Loss of X from TiCl3X as a radical, in the gas"], "method": {"program": "The DFT code, in Gaussian basis sets, with all electrons and scalar relativity (X2C).", "structures": "Shapes, conformers and spins were searched with the learned potential OrbMol-v2. The lowest few of each spin were then relaxed in PBE0-D3(BJ), which also gave the harmonic vibrations. That used x2c-TZVPPall on C and H, and the energies' basis on other atoms.", "energies": "Single points on those structures, each with a search for lower electronic states, in x2c-TZVPPall (quadruple zeta from K on) with added diffuse functions, and with no counterpoise correction. Open shells are unrestricted, and so is a singlet where that lowers it. Each species has the spin that is lowest in ωB97M-V, which is the main method. ωB97M(2) is a double hybrid. Its second-order term can fail badly for a partly filled d shell, above all in the first row.", "CCSD(T)": "On restricted Hartree–Fock orbitals, in x2c-TZVPPall, plus MP2's change on going to x2c-QZVPPall with added diffuse functions. Hf to Hg instead have cc-pwCVTZ-PP and cc-pwCVQZ-PP, with core potentials. The valence is correlated, with any shells just under it, and the rest is frozen. It isn't extrapolated to a complete basis.", "thermal_terms": "An ideal gas at 1 bar, of rigid rotors with PBE0-D3(BJ)'s unscaled harmonic vibrations. The entropy of modes under about 100 cm⁻¹ is damped by Grimme's formula. Only one conformer counts, so entropies and free energies of floppy molecules are rough. All the methods share these terms, and the spin–orbit shift.", "charges_and_bond_orders": "Intrinsic charges and spin populations come from the DFT code's own form of intrinsic atomic orbitals, and bond orders are Wiberg–Mayer indices in similar orbitals.", "spin_orbit_coupling": "Only degenerate radicals' first-order lowering is counted, from their PBE0 orbitals, or for a free atom from the DFT code's built-in PBE atom."}, "check_against_measurements": "This reaction counts as unchecked, as the check had too few cases like it. On 30 measured transition metals' bond enthalpies (nearly all to F, Cl or methyl, and none of them to Zr or Hf), ωB97M-V is off by a mean of 18 kJ/mol (4.8%), and passes the marks that were set beforehand.", "check_of_the_search": "Of 139 random reactions that were searched again, with 2.5 times the effort and other random starts, 0 of 263 species and 2 of 32 saddles came out over 4 kJ/mol lower. The largest fall in a barrier was 41 kJ/mol (13%). The reaction enthalpies moved by a mean of 0.1 kJ/mol (0.04%). That leaves out 1 whose repeat hadn't ended.", "doubts": ["Some of these results are doubtful; see the notes after them."], "products_less_reactants": {"enthalpy_at_298_K_kJ_per_mol": {"ωB97M-V": 410.1, "PBE0-D3(BJ)": 402.0, "r²SCAN-D4": 416.8, "ωB97M(2)": 447.0, "CCSD(T)": 459.7}, "agreement": "The 5 values agree on its sign. They span 58 kJ/mol, or 14% of ωB97M-V's.", "its_parts_kJ_per_mol": {"ωB97M-V electronic energy": 424.9, "spin–orbit shift": 0.0, "PBE0-D3(BJ) zero-point energy": -17.9, "heating to 298 K": 3.1}, "PBE0-D3(BJ)_entropy_at_298_K_J_per_mol_K": 215, "ωB97M-V_Gibbs_energy_at_1_bar_kJ_per_mol": {"298 K": 346, "500 K": 302, "700 K": 260}, "D3(BJ)_dispersion's_part_of_PBE0's_value_kJ_per_mol": 28.8}, "the_broken_bond_in_PBE0-D3(BJ)": {"ligand": "dmae", "binds": "by 2 of its 2 possible donor atoms", "distances_Å": {"Ti–O": 1.784, "Ti–N": 2.407}, "sum_of_those_bonds'_orders": 1.31, "ligand's_intrinsic_charge_e": -0.13, "ligand's_Bader_charge_e": -0.41, "electronic_energy_to_part_the_unrelaxed_fragments_kJ_per_mol": 515, "their_relaxation_afterwards_kJ_per_mol": {"the rest": -58, "the ligand": -40}}, "ceilings_on_the_rate": {"method": "A rough ceiling, as no path was searched: the equilibrium constant, times the rate at which the two products would rejoin if every collision of hard spheres 5 Å across did so, and at most kT/h. A barrier to rejoining, a change of spin or the need to line up makes the real rate lower, perhaps by powers of ten. It's the forward rate alone, in the high-pressure limit, so a small molecule at a reactor's pressure can be far slower, and a surface far faster. The rates aren't checked against measurements, and an error of 10 kJ/mol changes one 8-fold at 300 °C. The methods share their entropies, whose error can be tenfold too, and isn't in the spread.", "200 °C": {"log10_of_the_rate_per_s": {"ωB97M-V": -24.3, "PBE0-D3(BJ)": -23.4, "r²SCAN-D4": -25.1, "ωB97M(2)": -28.4, "CCSD(T)": -29.8}, "spread_across_methods_in_powers_of_ten": 6.4, "in_ωB97M-V": {"set_by": "the products' parting", "ΔH_kJ_per_mol": 409, "log10_of_the_prefactor_of_exp(−ΔH/RT)_per_s": 20.8}}, "300 °C": {"log10_of_the_rate_per_s": {"ωB97M-V": -16.5, "PBE0-D3(BJ)": -15.7, "r²SCAN-D4": -17.1, "ωB97M(2)": -19.8, "CCSD(T)": -21.0}, "spread_across_methods_in_powers_of_ten": 5.3, "in_ωB97M-V": {"set_by": "the products' parting", "ΔH_kJ_per_mol": 408, "log10_of_the_prefactor_of_exp(−ΔH/RT)_per_s": 20.7}}, "400 °C": {"log10_of_the_rate_per_s": {"ωB97M-V": -11.0, "PBE0-D3(BJ)": -10.4, "r²SCAN-D4": -11.5, "ωB97M(2)": -13.9, "CCSD(T)": -14.8}, "spread_across_methods_in_powers_of_ten": 4.5, "in_ωB97M-V": {"set_by": "the products' parting", "ΔH_kJ_per_mol": 407, "log10_of_the_prefactor_of_exp(−ΔH/RT)_per_s": 20.6}}}, "species": [{"species": "TiCl3(dmae)", "name": "trichloro(2-dimethylaminoethoxo)titanium", "formula": "C4H10Cl3NOTi", "spin": "singlet", "starts_relaxed": {"by the learned potential": 24, "by DFT, until clearly higher": 2}, "in_PBE0-D3(BJ)": {"bonds_to_the_centre": [{"ligand": "Cl", "count": 2, "distances_Å": {"Ti–Cl": 2.214}, "bond_order": 0.94, "relaxed_force_constant_N_per_m": 211, "ligand's_intrinsic_charge_e": -0.39}, {"ligand": "Cl", "count": 1, "distances_Å": {"Ti–Cl": 2.235}, "bond_order": 0.88, "relaxed_force_constant_N_per_m": 188, "ligand's_intrinsic_charge_e": -0.42}, {"ligand": "dmae", "count": 1, "binds": "by 2 of its 2 possible donor atoms", "distances_Å": {"Ti–O": 1.784, "Ti–N": 2.407}, "sum_of_those_bonds'_orders": 1.31, "ligand's_intrinsic_charge_e": -0.13}], "angles_degrees": {"Cl–Ti–Cl": [98, 101, 115], "Cl–Ti–N": [84, 87, 170], "Cl–Ti–O": [98, 113, 126], "N–Ti–O": [74]}, "centre's_charge_e": {"intrinsic": 1.29, "Bader": 2.16}, "dipole_moment_D": 6.88, "highest_filled_level_eV": -8.22, "orbital_gap_eV": 5.48, "zero_point_energy_kJ_per_mol": 396.2, "entropy_at_298_K_J_per_mol_K": 473, "strongest_harmonic_infrared_bands_[cm⁻¹,km/mol]": [[432, 160], [467, 154], [651, 160], [1138, 236], [3024, 126]], "atoms_Å": "Ti 0.000 0.000 0.000; Cl -1.421 -1.144 -1.256; Cl 0.937 -1.635 1.155; Cl 1.838 0.707 -1.057; O -0.804 0.828 1.361; C -1.795 1.817 1.341; C -2.193 2.050 -0.104; N -0.978 1.997 -0.920; C -0.131 3.160 -0.642; C -1.301 1.979 -2.345; H -2.655 1.486 1.929; H -1.402 2.725 1.810; H -2.720 3.005 -0.228; H -2.850 1.246 -0.439; H 0.732 3.142 -1.302; H -0.694 4.087 -0.805; H 0.232 3.137 0.384; H -1.768 2.923 -2.650; H -0.384 1.835 -2.915; H -1.979 1.156 -2.558"}}, {"species": "TiCl3", "name": "titanium trichloride", "formula": "Cl3Ti", "spin": "doublet", "⟨S²⟩_in_ωB97M-V": 0.753, "starts_relaxed": {"by the learned potential": 16, "by DFT, until clearly higher": 5}, "in_PBE0-D3(BJ)": {"bonds_to_the_centre": [{"ligand": "Cl", "count": 3, "distances_Å": {"Ti–Cl": 2.19}, "bond_order": 0.99, "relaxed_force_constant_N_per_m": 248, "ligand's_intrinsic_charge_e": -0.4}], "angles_degrees": {"Cl–Ti–Cl": [120]}, "centre's_charge_e": {"intrinsic": 1.18, "Bader": 1.81}, "centre's_intrinsic_spin_population": 1.08, "dipole_moment_D": 0.0, "highest_filled_level_eV": -7.67, "orbital_gap_eV": 4.49, "zero_point_energy_kJ_per_mol": 9.9, "entropy_at_298_K_J_per_mol_K": 333, "strongest_harmonic_infrared_bands_[cm⁻¹,km/mol]": [[503, 340]], "atoms_Å": "Ti 0.000 0.000 0.000; Cl 0.498 -2.129 0.122; Cl -1.982 0.623 -0.694; Cl 1.484 1.506 0.572"}}, {"species": "dmae", "name": "2-dimethylaminoethoxyl radical", "formula": "C4H10NO", "smiles": "CN(C)CC[O]", "spin": "doublet", "⟨S²⟩_in_ωB97M-V": 0.758}], "notes_on_the_results": {"doubts": ["ωB97M-V's reaction energy is 50 kJ/mol below CCSD(T)'s 475 (both electronic), so the main value is unsure."]}, "run_times": ["search over shapes, conformers and spins, with the learned potential OrbMol-v2, 3 runs (4 to 20 atoms): 17 to 152 s each on 4 vCPUs (AMD EPYC).", "PBE0-D3(BJ) relaxations and vibrations, in the DFT code (20 atoms): 450 s on 8 vCPUs (AMD EPYC).", "single points in four functionals, with PBE0's charges and bond orders, in the DFT code (20 atoms): 251 s on 8 vCPUs (AMD EPYC).", "PBE0-D3(BJ) relaxations and vibrations, in the DFT code, 2 runs (4 to 16 atoms): 90 to 280 s each on 4 vCPUs (AMD EPYC).", "single points in four functionals, with PBE0's charges and bond orders, in the DFT code, 2 runs (4 to 16 atoms): 59 to 119 s each on 4 vCPUs (AMD EPYC).", "CCSD(T) in a triple-zeta basis, and MP2 in a quadruple-zeta one, in the DFT code (20 atoms): 30 s on one H200.", "CCSD(T) in a triple-zeta basis, and MP2 in a quadruple-zeta one, in the DFT code (4 atoms): 104 s on 8 vCPUs (AMD EPYC).", "CCSD(T) in a triple-zeta basis, and MP2 in a quadruple-zeta one, in the DFT code (16 atoms): 837 s on 16 vCPUs (AMD EPYC).", "PBE0-D3(BJ) single points of the two unrelaxed fragments, in the DFT code (16 atoms): 22 s on 8 vCPUs (AMD EPYC)."]}